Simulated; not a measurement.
{"formula": "Cs2CeF6", "space_group": "P-3m1", "property": "band gap", "method": {"name": "HSE06, without phonons or spin–orbit coupling, but for the values that name the coupling", "program": "dft", "known_error": "In our three tests on gaps that end in an empty f level, HSE06 without spin–orbit coupling lay 0 to 1.1 eV above the measured optical gap."}, "notes": ["The change that spin–orbit coupling makes to the gap is from HSE06 made self-consistent with it."], "values": {"band_gap_eV": 5.46, "gap_type": "indirect, but nearly direct", "valence_top_at": "M", "conduction_bottom_at": "A", "least_direct_gap_eV": 5.48, "least_direct_gap_at": "M", "band_gap_with_spin_orbit_eV": 5.29, "gap_type_with_spin_orbit": "direct", "valence_top_with_spin_orbit_at": "A", "least_direct_gap_with_spin_orbit_eV": 5.29}, "structure": {"cell": {"a": 6.61, "c": 4.94}, "sites": [["Cs", "2d", "1/3", "2/3", 0.2959], ["Ce", "1a", 0, 0, 0], ["F", "6i", 0.1605, 0.8395, 0.7682]], "relaxed_in": "r²SCAN", "starting_structure": "a calculated one, made by putting other elements into a structure from the Materials Project or the Crystallography Open Database and relaxing it with the learned potential PET-OMat"}, "ground_state": {"method": "r²SCAN", "program": "dft", "energy_above_hull_meV_per_atom": 0, "band_gap_eV": 3.5, "magnetic_order": "none"}, "run_times": {"this_property": ["HSE06 single point with band energies (9 atoms, 36 k-points, bands at 5 k-points): 23 s on 16 vCPUs (AMD EPYC).", "r²SCAN+SOC single point with band energies (9 atoms, 36 k-points, with a search for the band edges over many further k-points): 5 s on 16 vCPUs (AMD EPYC).", "HSE06+SOC single point with band energies (9 atoms, 36 k-points, bands at 1 k-point): 75 s on 16 vCPUs (AMD EPYC).", "Together these used 27 vCPU-minutes."]}}